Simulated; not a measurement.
{"formula": "YCrC2", "space_group": "P6_3/mmc", "property": "magnetic ground state among collinear orders", "method": {"name": "r²SCAN", "program": "dft", "known_error": "On metals of V to Ni other than oxides and halides in our tests, it told rightly whether a magnet has a net moment or is an antiferromagnet in 82 of 96, made strong magnets' net moments 14% too large on average, and gave moments to 13 of 22 that have no magnetic order. Its competing phases and elements may have used any of our builds. Put on one zero, their energies agreed within 0.13 meV per atom in nine of ten, but about one magnetic run in fifty ended in another state."}, "notes": ["The moments are spins alone, and a site's is that within a sphere whose radius is about 0.4 of its atom's shortest bond.", "r²SCAN puts the magnetic metals Cr, Fe and Co too low in energy beside many of their compounds, so one that has been made can seem unstable, most of all where that element is among its competing phases.", "Plain r²SCAN's moments in the antiferromagnetic metals that we tested were about right where the measured ones are large, but 1 to 2 μB too high where those are about 2 μB or less. Plain r²SCAN also gives moments, small or large, to many metals that have no magnetic order."], "caution": "Some of these results are doubtful; see the notes after them.", "values": {"magnetic_order": "antiferromagnetic", "kind_of_order_is_decided_in_this_method": true, "net_moment_μB_per_formula_unit": 0.0, "site_moments_μB": {"Cr": [1.58, -1.58]}, "list_of_orders": [{"order": "the ground state's order (spins opposed in 2/3 of the Cr–Cr pairs at 3.40 Å, 2/3 at 5.18 Å and 2/3 at 5.89 Å)", "energy_meV_per_magnetic_atom": -90}, {"order": "spins opposed in 2/3 of the Cr–Cr pairs at 3.40 Å, half at 5.18 Å and 2/3 at 5.89 Å", "energy_meV_per_magnetic_atom": -74}, {"order": "spins opposed in 2/3 of the Cr–Cr pairs at 3.40 Å, 2/3 at 5.18 Å and 1/3 at 5.89 Å", "energy_meV_per_magnetic_atom": -72}, {"order": "spins opposed in 2/3 of the Cr–Cr pairs at 3.40 Å, 1/3 at 5.18 Å and 2/3 at 5.89 Å", "energy_meV_per_magnetic_atom": -64}, {"order": "parallel spins", "energy_meV_per_magnetic_atom": 0}]}, "structure": {"cell": {"a": 3.401, "c": 9.581}, "sites": [["Y", "2a", 0, 0, 0], ["Cr", "2c", "1/3", "2/3", 0.25], ["C", "4f", "1/3", "2/3", 0.6725]], "relaxed_in": "r²SCAN", "starting_structure": "a calculated one from the Open Quantum Materials Database"}, "ground_state": {"method": "r²SCAN", "program": "dft", "energy_above_hull_meV_per_atom": 46}, "notes_on_the_results": {"notes": ["By their coarse meshes of k-points, the list's energies can be several meV off.", "Spins are opposed in 2/3 of the Cr–Cr pairs at 3.40 Å. The spins form alternating (110) layers, 1.7 Å apart.", "This is the lowest state found from 16 collinear starts. The list's distances and energies, per Cr, are from rougher runs with fewer k-points, on the structure relaxed from parallel spins. With the two compared states relaxed and with the full k-points, this state lies 92 meV per Cr below parallel spins. The list leaves out further states, from −59 up.", "In its magnetic order, a distortion shifts atoms by up to 0.02 Å, which is averaged out in the structure that is given."]}}